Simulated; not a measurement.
{"formula": "TlPaOBr4", "space_group": "C2/m", "property": "relaxed structure and formation energy", "method": {"name": "r²SCAN+rVV10", "program": "our DFT code", "known_error": "On compounds of Pa to Cm in our tests, with or without rVV10, it missed over 50 measured formation enthalpies by 0.07 to 0.08 eV per atom and 147 volumes by 2.2% on average. Its competing phases and elements may have used any of our builds. Put on one zero, their energies agreed within 0.13 meV per atom in nine of ten, but about one magnetic run in fifty ended in another state."}, "notes": ["The values with spin–orbit coupling rest on a further run, with no atom moved. All the others leave it out. With Pa to Cm we haven't tested the coupling's effect on the formation energy against measurement, and it can differ much between functionals and between programs.", "The hull is built from a list of measured and predicted phases of these elements, in the same method. Most of those were relaxed by a learned potential and then loosely by DFT, which in a few left the potential's cell as it was.", "In our tests the cohesive energies of Th to Cm missed by up to 1 eV per atom.", "Without spin–orbit coupling, which lowers free atoms of Tl, Pb, Bi and Po, the cohesive energy is too high.", "A label such as Br1 counts that element's sites, in the structure's order.", "Our list of phases has no other structure of this formula, so none was compared.", "Few compounds of Pa have been made, so a missing competing phase is likelier than usual.", "Protactinium has no stable isotope, so this crystal is radioactive.", "Where empty 5f levels set the gap, that in r²SCAN+rVV10 can be far narrower than a hybrid functional's, and we haven't tested it against measurement.", "With spin–orbit coupling a gap in r²SCAN+rVV10 is usually too narrow, so it needn't be nearer the real one than the gap without."], "structure": {"cell": {"a": 13.398, "b": 4.147, "c": 7.993, "beta": 107.53}, "sites": [["Tl", "2a", 0, 0, 0], ["Pa", "2d", 0, 0.5, 0.5], ["O", "2c", 0, 0, 0.5], ["Br", "4i", 0.3512, 0, 0.174], ["Br", "4i", 0.3531, 0, 0.6787]], "relaxed_in": "r²SCAN+rVV10", "before_relaxation": {"source": "a calculated one, made by putting other elements into a structure from the Materials Project or the Crystallography Open Database and relaxing it with the learned potential PET-OMat", "space_group": "C2/m", "cell": {"a": 14.481, "b": 4.188, "c": 8.252, "beta": 107.01}, "sites": [["Tl", "2a", 0, 0, 0], ["Pa", "2d", 0, 0.5, 0.5], ["O", "2c", 0, 0, 0.5], ["Br", "4i", 0.3623, 0, 0.1846], ["Br", "4i", 0.3637, 0, 0.6761]]}}, "values": {"formation_energy_eV_per_atom": -1.915, "energy_above_hull_meV_per_atom": 0, "cohesive_energy_eV_per_atom": 4.49, "band_gap_eV": 2.25, "gap_is_direct": false, "least_direct_gap_eV": 2.37, "density_g_per_cm3": 6.05, "volume_Å3_per_atom": 30.25, "magnetic_order": "none", "formation_energy_with_spin_orbit_eV_per_atom": -1.903, "band_gap_with_spin_orbit_eV": 2.01, "least_direct_gap_with_spin_orbit_eV": 2.24, "dimensions_of_bonding": 2, "is_polar": false, "nearest_neighbours_Å": {"Pa–O": 2.07, "Pa–Br": 2.76, "Tl–Br": 3.42}, "neighbours": {"Tl": "8 Br (4 at 3.42 and 4 at 3.45 Å) [TlBr₈ cube]", "Pa": "2 O at 2.07 Å (180° apart) and 4 Br at 2.76 Å [PaO₂Br₄ octahedron, angles 86 to 94°]", "O": "2 Pa at 2.07 Å (180° apart)", "Br1": "1 Pa at 2.76 Å and 2 Tl at 3.45 Å", "Br2": "1 Pa at 2.76 Å and 2 Tl at 3.42 Å"}, "lowest_mixture_of_other_formulas": [{"formula": "PaOBr3", "space_group": "C2/m", "share_of_atoms": 0.714, "formation_energy_eV_per_atom": -2.273, "structure_is_from": "the Materials Project"}, {"formula": "TlBr", "space_group": "Pm-3m", "share_of_atoms": 0.286, "formation_energy_eV_per_atom": -0.954, "structure_is_from": "the Materials Project"}], "energy_above_that_mixture_meV_per_atom": -19}, "repeats": [{"of": "relaxation and ground state", "report": ["VASP relaxed TlPaOBr₄ again in r²SCAN+rVV10, from our DFT code's structure but with its own starting spins, with VASP's own PAW files and energies of the elements. Our DFT code's values are in brackets.", "It has space group C2/m, with a = 13.428 Å (13.398 Å), b = 4.152 Å (4.147 Å), c = 7.998 Å (7.993 Å), β = 107.52° (107.53°), and no atom shifted by more than 0.005 Å within the cell.", "Formation energy: −1.927 eV per atom (−1.915).", "Volume: 30.37 Å³ per atom (30.25).", "Gap: 2.26 eV (2.25)."], "run_times": {"this_calculation": ["The learned potential PET-OMat, finite-difference Hessian to precondition DFT's relaxation, 2 runs (7 atoms): 8 to 9 s each on 4 vCPUs (AMD EPYC)."]}}], "notes_on_the_results": {"notes": ["DFT reaches this structure both by itself and after a learned potential has taken the relaxation's first steps. No distortion of lower symmetry was looked for, except any that an order of spins or orbitals brings, so the crystal may be unstable against one.", "Through its 8 Br, Tl shares faces with 2 Tl, and edges with 4 Pa. Through its 2 O and 4 Br, Pa shares edges with 4 Tl, and corners with 2 Pa (Pa–O–Pa 180°).", "The strongest bonds, judged by their lengths, form layers, and the shortest contact between those is Br–Br at 3.85 Å.", "The formation energy is relative to hcp Tl, tetragonal Pa, O₂ molecules and solid Br₂.", "The relaxed crystal is itself among the listed phases, one from our own calculations.", "No moments survive from a start with parallel spins.", "The band gap is indirect, from the zone-boundary point k = (0, 0, 0.5) to the zone-boundary point k = (0.5, 0.5, −0.5). The least direct gap lies at a point near k = (0, 0.14, 0.5). Here k is in the reciprocal axes of the conventional cell."]}, "run_times": {"relaxation_and_ground_state": ["Our DFT code, r²SCAN+rVV10 single point, 3 runs (7 atoms): from 4 s (36 k-points) to 15 s (60 k-points, spin-polarised) on 4 vCPUs (AMD EPYC), summing to 32 s.", "Our DFT code, r²SCAN+rVV10 relaxation, 2 runs (7 atoms): 7 s (200 k-points, 2 steps) and 9 s (60 k-points, 8 steps) on 16 vCPUs (AMD EPYC).", "Our DFT code, r²SCAN+rVV10 relaxation, 2 runs (7 atoms): 10 s (36 k-points, 4 steps) and 13 s (30 k-points, 5 steps) on 4 vCPUs (AMD EPYC).", "Our DFT code, r²SCAN+rVV10 single point with band energies (7 atoms, 60 k-points, bands at 89 k-points): 6 s on 16 vCPUs (AMD EPYC).", "Our DFT code, r²SCAN+rVV10 single point with band energies, 2 runs (7 atoms, 60 k-points): 7 s (bands at 15 k-points) and 9 s (bands at 36 k-points) on 4 vCPUs (AMD EPYC).", "Our DFT code, r²SCAN+rVV10+SOC single point with band energies, 2 runs (7 atoms, 36 k-points): 7 s (with a search for the band edges over many further k-points) and 8 s (bands at 13 k-points) on 16 vCPUs (AMD EPYC).", "Together these used 15 vCPU-minutes."]}}